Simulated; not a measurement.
{"formula": "V2O5", "space_group": "C2/m", "property": "point defect", "of": {"defect": "Ni on V's site"}, "method": {"name": "HSE06 supercell at one k-point, with the atoms held where r²SCAN+rVV10 left them after a search in PBEsol, and corrected for its size", "program": "VASP 6.6.1, with our DFT code for the band gap and the permittivities, and pydefect 0.10.1 for the correction", "known_error": "Twelve levels of V to Ni in five semiconductors, none an oxide or halide, lay 0.2 eV too near the valence band on average and up to 0.75."}, "notes": ["Charges from +3 to −3 were calculated, in a supercell of 70 atoms whose images lie 10.4 Å apart. There, at one mean-value k-point, away from Γ, VASP relaxed 34 defect structures with PBEsol, and then, with r²SCAN+rVV10, the best at each charge that the defect held. A relaxation stops, often at its first step in the second functional, once it is predicted to gain under 4 meV more in the first or 8 meV in the second, and that gain is counted. One that runs out of steps may have up to 50 meV left. The size correction (after Kumagai and Oba) uses a static permittivity of 5 to 25 by axis.", "VASP then ran HSE06 on six of the defect's structures and on the perfect cell, with the atoms held. Those are the states that were stable in r²SCAN or might become so, and the hybrid hasn't tested any other charge. The valence-band top is the perfect cell's highest level, moved by r²SCAN's step from its k-point to the true top, and the gap of 3.1 eV is HSE06's by our DFT code.", "Where Ni has a partly filled d or f shell, its levels are less sure, since its structures and spins are r²SCAN's, and a hybrid too can misplace such a shell.", "Only the nearest neighbours are listed, so longer bonds may be left out.", "In such a compound of V, HSE06's gap may be too wide as well as too narrow, and the levels' depths err with it.", "The remaining notes are on the crystal's structure and ground state.", "The gap in r²SCAN+rVV10 is typically 20 to 30% too narrow, by our tests."], "caution": "Some of these results are doubtful; see the notes after them.", "structure": {"cell": {"a": 11.509, "b": 3.539, "c": 4.241, "beta": 90.38}, "sites": [["V", "4i", 0.1483, 0, 0.1091], ["O", "2a", 0, 0, 0], ["O", "4i", 0.1467, 0, 0.4811], ["O", "4i", 0.3186, 0, 0.9988]], "relaxed_in": "r²SCAN+rVV10", "starting_structure": "a calculated one from the Materials Project"}, "values": {"host_band_gap_eV": 3.14, "stable_charges": [3, 2, 1, -1, -2], "further_charges_may_be_stable": true, "transition_levels": [{"charges": "+3/+2", "above_valence_band_eV": 0.34, "below_conduction_band_eV": 2.8}, {"charges": "+2/+1", "above_valence_band_eV": 2.05, "below_conduction_band_eV": 1.09}, {"charges": "+1/-1", "above_valence_band_eV": 2.11, "below_conduction_band_eV": 1.03}, {"charges": "-1/-2", "above_valence_band_eV": 2.36, "below_conduction_band_eV": 0.78}]}, "ground_state": {"method": "r²SCAN+rVV10", "program": "our DFT code", "energy_above_hull_meV_per_atom": 15, "magnetic_order": "none"}, "notes_on_the_results": {"notes": ["As the Fermi level rises through the gap, the defect's charge goes from +3 to +2, then +1, then −1, then −2. (+3/+2) lies 0.34 eV above the valence-band top and 2.80 eV below the conduction-band bottom. (+2/+1) lies 2.05 eV above the valence-band top and 1.09 eV below the conduction-band bottom. (+1/−1) lies 2.11 eV above the valence-band top and 1.03 eV below the conduction-band bottom. It takes more than one electron at once, but there the charge 0 lies 0.07 eV higher, so near that a negative U isn't shown. (−1/−2) lies 2.36 eV above the valence-band top and 0.78 eV below the conduction-band bottom.", "Counting from the valence-band top, the study from r²SCAN+rVV10's energies, in the same gap, has (+3/+2) at 0.49 eV; (+2/−1) at 1.97 eV; (−1/−2) at 2.74 eV.", "At a charge of −2, with one unpaired electron and 89% of the atoms' spin on one Ni and one O, it has 5 O at 1.83 to 2.14 Å, where V had 5 O at 1.58 to 2.02 Å. At a charge of −1, with four unpaired electrons and 85% of the atoms' spin on one Ni and one O, it has 5 O at 1.67 to 1.99 Å, where V had 5 O at 1.58 to 2.02 Å. At a charge of +1, with two unpaired electrons and 90% of the atoms' spin on one Ni and two O, it has 5 O at 1.83 to 2.17 Å, where V had 5 O at 1.58 to 2.02 Å, and lies 0.4 Å off the site, and 2 O atoms have moved 0.8 to 0.9 Å off their sites. At a charge of +2, with one unpaired electron and 91% of the atoms' spin on two O and one Ni, it has 6 O at 1.82 to 2.03 Å, where V had 5 O at 1.58 to 2.02 Å, and lies 0.7 Å off the site, and one O atom has moved 1.2 Å towards the defect's site. At a charge of +3, with two unpaired electrons and 83% of the atoms' spin on four O and one Ni, it has 6 O at 1.81 to 1.99 Å, where V had 5 O at 1.58 to 2.02 Å, and lies 0.7 Å off the site, and one O atom has moved 1.6 Å towards the defect's site.", "At a charge of 0, HSE06 leaves a force of 3.9 eV/Å, net of any in the perfect cell, on an atom of a localised state that misses being stable by 0.07 eV, so that state might gain up to some tenths of an eV by relaxing.", "The remaining notes are on the crystal's structure and ground state.", "The crystal's relaxation began in space group P-1 with 14 atoms in the primitive cell, and ended within 0.03 Å of the higher symmetry of space group C2/m.", "The crystal lies 15 meV per atom above another structure of this formula, one from our own calculations in space group P4/n."]}, "run_times": {"this_property": ["Our DFT code, r²SCAN single point, 2 runs (7 atoms): 4 s (120 k-points) and 8 s (480 k-points) on 4 vCPUs (AMD EPYC).", "Our DFT code, r²SCAN single point with band energies, 3 runs (7 atoms): from 4 s (192 k-points, bands at 4 k-points) to 7 s (120 k-points, bands at 165 k-points) on 4 vCPUs, summing to 16 s.", "Our DFT code, HSE06 single point with band energies (7 atoms, 120 k-points, bands at 3 k-points): 30 s on 16 vCPUs (AMD EPYC).", "Our DFT code, r²SCAN DFPT Γ-point phonons, permittivity and Born charges with their ground state (7 atoms, 200 k-points, further k-points of its own for the field's response): 40 s on 4 vCPUs (Intel Xeon 6975P-C).", "pydefect, finite-size charge corrections, 44 runs: 1 to 5 s each on 4 vCPUs, summing to 1.9 min.", "Its runs, timed or not, include those on the perfect crystal, and the semilocal search for the defect's structures."]}}